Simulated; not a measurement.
{"formula": "PtCu2Au", "space_group": "Cmmm", "property": "plasma frequency and Fermi velocity", "method": {"name": "r²SCAN", "program": "The DFT code and BoltzTraP2 26.3.1", "known_error": "In our tests on 28 metals, its plasma frequencies missed the measured ones by 13% in the median and were mostly too high, most of all in the magnets Fe and FeSn, at 1.7 and 2.6 times the measured."}, "notes": ["BoltzTraP2 interpolated the bands from 1458 irreducible k-points. The sums over the Fermi surface are at 300 K, without spin–orbit coupling. The plasma frequency is Drude's, unscreened. All electrons are taken to have one mean free path λ, which isn't calculated. Correlations that make electrons heavier are left out."], "caution": "The crystal's structure or ground state is in some doubt; see the notes after the results.", "structure": {"cell": {"a": 5.617, "b": 7.006, "c": 2.832}, "sites": [["Pt", "2a", 0, 0, 0], ["Cu", "4f", 0.25, 0.25, 0.5], ["Au", "2b", 0.5, 0, 0]], "relaxed_in": "r²SCAN", "starting_structure": "a calculated one from the Alexandria database"}, "values": {"plasma_frequency_eV": 6.32, "rms_fermi_velocity_1e5_m_per_s": 8.63, "resistivity_times_mean_free_path_1e-16_ohm_m2": 10.9, "lowest_plasma_frequency_eV": 6.08, "highest_plasma_frequency_eV": 6.56, "resistivity_times_mean_free_path_along_best_axis_1e-16_ohm_m2": 10.2, "resistivity_times_mean_free_path_along_worst_axis_1e-16_ohm_m2": 11.7}, "ground_state": {"method": "r²SCAN", "program": "dft", "energy_above_hull_meV_per_atom": 0, "magnetic_order": "none"}, "notes_on_the_results": {"notes": ["The plasma frequency is 6.56 eV along b, 6.32 along c and 6.08 along a, with a root mean square of 6.32. On their own k-mesh, these sums have 0.29 states per eV and atom at the Fermi level.", "The resistivity times λ is 10.2 × 10⁻¹⁶ Ω m² along c, 10.7 along b and 11.7 along a, with a harmonic mean of 10.9.", "The remaining notes are on the crystal's structure and ground state.", "Learned potentials relaxed some other structures of this formula and put them higher, and DFT didn't calculate them, so one may still be lower."]}, "run_times": {"this_property": ["r²SCAN single point with band energies, 4 runs (4 atoms, 784 k-points): from 15 s (bands at 225 k-points) to 16 s (bands at 320 k-points) on 4 vCPUs (AMD EPYC), summing to 62 s.", "r²SCAN single point with band energies (4 atoms, 784 k-points, bands at 1,458 k-points): 9 s on 16 vCPUs (AMD EPYC).", "BoltzTraP2, band interpolation and Boltzmann transport, 3 runs (4 atoms): from 12 s (4 bands, 580 irreducible k-points) to 22 s (5 bands, 1,458 irreducible k-points) on 4 vCPUs (AMD EPYC), summing to 49 s.", "Together these used 9.8 vCPU-minutes."]}}